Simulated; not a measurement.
{"subject": "a clean grain boundary", "material": "Ta (bcc)", "boundary": "Σ33 (714)[11-2] symmetric tilt boundary", "method": "Plane-wave PAW DFT in our DFT code, at 0 K, without vibrations or spin–orbit coupling. The cell is a periodic bicrystal of 62 atoms, with two equivalent boundaries about 13 Å apart. r²SCAN relaxed its atoms (to 0.01 eV/Å, from a shaken start in place of the program's test for saddles) and its third vector, with the other two held at r²SCAN's bulk lattice. The boundary's energy is the bicrystal's excess over the perfect crystal, on the same k-points in the plane. The work of separation is the energy to part one boundary into two faces in the same repeat, so it has no plastic work and no larger reconstruction. The faces are as the cut leaves them, and may keep part of the boundary. r²SCAN relaxed the faces on a coarser mesh, and their energy is on the bicrystal's. The values in PBEsol and RPBE are single points on r²SCAN's structures, scaled evenly to each method's own bulk volume. The bicrystal's mesh has 80 k-points, a Gaussian smearing of 0.15 eV is extrapolated to none, and the smooth cutoff's middle is 450 eV in r²SCAN, 450 eV in PBEsol and 450 eV in RPBE. The search for lower electronic states was on for these energies.", "search": "Potentials only proposed the structures. 1,972 trials, many with annealing, varied the grains' slide and the boundary's number of atoms, in repeats of up to 2 coincidence cells. Most ran on the learned potential NEP89, and the learned potential PET-MAD ranked the best. The first two searches, which were independent, ended on the same energy. r²SCAN relaxed 6 candidates, and this is the lowest that ended soundly, or the simplest within 0.003 J/m² plus 0.7% of it. The cut is the weakest that the potential found among 45 flat and wavy ones.", "lab_check": "This sort missed its lab check, of clean boundaries in metals. The median of three of our higher-energy boundaries stood for a polycrystal. The energies were measured hot, and ours are at 0 K. Works of separation are unchecked.", "our_tests": "These are of samples from all our crystals. Of 62 boundaries searched again, about three times as long and from other seeds, 4 fell by 3 to 5% in energy and no other by over 1%. In 30, grains 1.7 times as thick changed the energy by 1.3% on average (at most 6.5%), and the excess volume by 0.03 Å (10% of its mean). Relaxing 13 again, with no symmetry and the program's own tolerances and test for saddles, left 12 within 0.5%, while one grain of the other transformed. On six, VASP's r²SCAN was within 3% of our DFT code's in the work of separation, and in the energy within 4%, or 0.003 J/m² for a twin of 0.02.", "doubts": ["Some of these results are doubtful; see the notes after them."], "geometry": {"relation": "The upper grain is the lower one turned by 180° about the boundary's normal.", "disorientation_deg": 33.6, "lower_grain's_directions": {"x": "[11-2]", "y": "[-131]"}, "r²SCAN_lattice_constants_A": [3.305, 3.305, 3.305], "in_series": ["symmetric tilt about [11-2], at 117.0° (the tilt angle, which is 0° on (1-10))"]}, "boundary_energy_J_m2": {"r²SCAN": 1.408, "PBEsol": 1.449, "RPBE": 1.304}, "work_of_separation_J_m2": {"r²SCAN": 4.17, "PBEsol": 4.25, "RPBE": 3.56}, "agreement": "The methods agree on the sign of the boundary's energy, and span 10% of r²SCAN's value. The methods agree on the sign of the work of separation, and span 17% of r²SCAN's value.", "r²SCAN_plain_faces": {"about": "r²SCAN relaxed the perfect crystal's slab, 14 Å thick or more and in its smallest repeat, at the flat cut on this plane that the potential found weakest. Where the grains' planes differ, it's the mean of their two slabs. The work to those faces is the work of that cleaving less the boundary's energy.", "work_of_cleaving_the_perfect_crystal_J_m2": 5.58, "work_of_separation_to_those_faces_J_m2": 4.17}, "r²SCAN_form": {"about": "A bond joins atoms within 3.99 Å. An atom is disturbed if its nearest shells, of twelve or more atoms, lie, as a root mean square, over a tenth of the shortest bond from their places in either grain. A hole's radius is the distance from its middle to the nearest nucleus. Counts are for one boundary.", "excess_volume_A3_per_A2": 0.26, "repeat_in_coincidence_cells": 1, "repeat's_area_A2": 44.4, "the_boundary's_plane_is": "a glide plane", "disturbed_atoms_per_nm2": 36.1, "net_bonds_missing_per_nm2": 4.5, "bonds_cut_in_separation_per_nm2": 54.1, "shortest_distances_A": {"bicrystal": {"Ta–Ta": 2.62}, "bulk": {"Ta–Ta": 2.86}}, "roomiest_hole's_radius_A": {"bicrystal": 2.03, "bulk": 1.85}}, "r²SCAN_sites": {"about": "The 12 most disturbed of the boundary's unlike sites, and then the bulk's.", "columns": ["element", "height_over_the_boundary_A", "in_each_repeat", "bonds", "shortest_bond_A", "mean_bond_A", "voronoi_volume_A3", "bader_charge_e"], "rows": [["Ta", 0.81, 2, 14, 2.62, 3.12, 19.2, 0.01], ["Ta", 0.03, 2, 12, 2.74, 2.93, 17.5, -0.13], ["Ta", 1.21, 2, 13, 2.62, 3.1, 18.7, -0.28], ["Ta", 1.25, 2, 16, 2.85, 3.23, 20.6, 0.29], ["Ta", 2.39, 2, 16, 2.79, 3.2, 19.9, 0.27], ["Ta", 2.03, 2, 13, 2.74, 3.01, 17.9, -0.1], ["Ta", 2.51, 2, 13, 2.76, 2.99, 17.8, 0.02], ["Ta", 3.32, 2, 13, 2.65, 3.04, 17.6, -0.23], ["Ta", 3.59, 2, 14, 2.73, 3.09, 18.6, 0.02], ["Ta", 4.42, 2, 14, 2.76, 3.07, 17.8, -0.12], ["Ta", 5.2, 2, 14, 2.83, 3.07, 18.6, 0.06], ["Ta", 4.82, 2, 14, 2.81, 3.06, 18.2, 0.07], ["Ta", "bulk", null, 14, 2.86, 3.05, 18.0, 0.0]]}, "r²SCAN_other_forms": [{"repeat_in_coincidence_cells": 2, "boundary_energy_J_m2": 1.441, "excess_volume_A3_per_A2": 0.23}, {"repeat_in_coincidence_cells": 2, "boundary_energy_J_m2": 1.45, "excess_volume_A3_per_A2": 0.2}], "r²SCAN_structure": {"about": "The relaxed bicrystal, in Cartesian Å. One boundary lies at z = 12.87, and the other at about 0.", "cell": [[8.095, 0.0, 0.0], [0.0, 5.48, 0.0], [0.0, 0.0, 25.75]], "atoms": ["Ta 6.68 0.08 0.03", "Ta 1.07 1.36 0.81", "Ta 2.73 3.86 1.21", "Ta 4.16 1.25 1.25", "Ta 5.32 4.11 2.03", "Ta 0.04 4.42 2.39", "Ta 6.75 1.56 2.51", "Ta 1.39 2.16 3.32", "Ta 2.71 5.19 3.59", "Ta 4.07 2.62 3.99", "Ta 5.37 0.12 4.42", "Ta 6.76 3.14 4.82", "Ta 8.06 0.59 5.20", "Ta 1.35 3.63 5.61", "Ta 2.68 1.15 6.03", "Ta 4.05 4.11 6.44", "Ta 5.41 1.60 6.85", "Ta 6.74 4.59 7.27", "Ta 0.04 2.15 7.67", "Ta 1.34 5.08 8.05", "Ta 2.73 2.62 8.46", "Ta 4.02 0.12 8.89", "Ta 5.38 3.03 9.29", "Ta 6.70 0.58 9.55", "Ta 1.34 1.18 10.37", "Ta 8.06 3.80 10.48", "Ta 2.77 4.11 10.84", "Ta 3.93 1.49 11.62", "Ta 5.37 4.36 11.67", "Ta 7.03 1.38 12.06", "Ta 1.41 2.66 12.84", "Ta 1.41 5.40 12.91", "Ta 7.03 4.12 13.69", "Ta 5.37 1.62 14.08", "Ta 3.93 4.23 14.12", "Ta 2.77 1.37 14.91", "Ta 8.06 1.06 15.27", "Ta 1.34 3.92 15.38", "Ta 6.70 3.32 16.20", "Ta 5.38 0.29 16.46", "Ta 4.02 2.86 16.86", "Ta 2.73 5.36 17.29", "Ta 1.34 2.34 17.70", "Ta 0.04 4.89 18.08", "Ta 6.74 1.85 18.48", "Ta 5.41 4.34 18.90", "Ta 4.05 1.37 19.31", "Ta 2.68 3.89 19.72", "Ta 1.35 0.89 20.14", "Ta 8.06 3.33 20.55", "Ta 6.76 0.40 20.93", "Ta 5.37 2.86 21.33", "Ta 4.07 5.36 21.76", "Ta 2.71 2.45 22.16", "Ta 1.39 4.90 22.43", "Ta 6.75 4.30 23.24", "Ta 0.04 1.68 23.36", "Ta 5.32 1.37 23.72", "Ta 4.16 3.99 24.50", "Ta 2.73 1.12 24.54", "Ta 1.07 4.10 24.94", "Ta 6.68 2.82 25.72"]}, "notes_on_the_results": {"doubts": ["The grains are distorted even in their middles (an atom's neighbours lie up to 0.14 Å from their places), so the two boundaries interact. ", "Its other forms may differ from it only in their grains' thickness."]}, "run_times": ["search for the boundary's low forms, on the learned potential NEP89 (in LAMMPS) and the learned potential PET-MAD, 2 runs: 486 to 774 s each on 16 vCPUs (AMD EPYC).", "r²SCAN relaxation of the bulk, in our DFT code (1 atoms): 16 s on 16 vCPUs (AMD EPYC).", "r²SCAN relaxation of one form of the boundary, with single points of it and of the perfect crystal, in our DFT code, 6 runs (62 to 126 atoms): 557 to 5,139 s each on 16 vCPUs (Intel Xeon, Intel Xeon 6975P-C).", "r²SCAN single points of the bicrystal and the perfect crystal, in our DFT code (62 atoms): 974 s on 16 vCPUs (Intel Xeon).", "search for the weakest cut, on the learned potential PET-MAD (62 atoms): 57 s on 16 vCPUs (Intel Xeon).", "r²SCAN relaxation and single point of the cleaved cell, in our DFT code (62 atoms): 2,128 s on 16 vCPUs (AMD EPYC).", "PBEsol relaxation of the bulk, in our DFT code (1 atoms): 15 s on 16 vCPUs (AMD EPYC).", "PBEsol single points of the bicrystal and the perfect crystal, in our DFT code (62 atoms): 23 s on one H100.", "PBEsol single point of the cleaved cell, in our DFT code (62 atoms): 27 s on one H100.", "RPBE relaxation of the bulk, in our DFT code (1 atoms): 19 s on 16 vCPUs (AMD EPYC).", "RPBE single points of the bicrystal and the perfect crystal, in our DFT code (62 atoms): 31 s on one H100.", "RPBE single point of the cleaved cell, in our DFT code (62 atoms): 36 s on one H100.", "r²SCAN single points of the bicrystal and the perfect crystal, in our DFT code, 2 runs (126 atoms): 122 to 134 s each on one H100.", "search for the perfect crystal's weakest flat cut, on the learned potential PET-MAD (35 atoms): 18 s on 8 vCPUs (Intel Xeon).", "r²SCAN relaxation and single point of the cleaved cell, in our DFT code (35 atoms): 31 s on one H100."]}